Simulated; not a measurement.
{"formula": "Fe3PtP8", "space_group": "P2/m", "property": "magnetic ground state among collinear orders", "method": {"name": "r²SCAN", "program": "dft", "known_error": "On metals of V to Ni other than oxides and halides in our tests, it told rightly whether a magnet has a net moment or is an antiferromagnet in 82 of 96, made strong magnets' net moments 14% too large on average, and gave moments to 13 of 22 that have no magnetic order. Its competing phases and elements may have used any of our builds. Put on one zero, their energies agreed within 0.13 meV per atom in nine of ten, but about one magnetic run in fifty ended in another state."}, "notes": ["The moments are spins alone, and a site's is that within a sphere whose radius is about 0.4 of its atom's shortest bond.", "A label such as Fe2 counts that element's sites, in the structure's order.", "The values with spin–orbit coupling rest on a further run, with no atom moved and the spins started along c. All the others leave it out.", "r²SCAN puts the magnetic metals Cr, Fe and Co too low in energy beside many of their compounds, so one that has been made can seem unstable, most of all where that element is among its competing phases.", "Plain r²SCAN's moments in the antiferromagnetic metals that we tested were about right where the measured ones are large, but 1 to 2 μB too high where those are about 2 μB or less. Plain r²SCAN also gives moments, small or large, to many metals that have no magnetic order."], "caution": "Some of these results are doubtful; see the notes after them.", "values": {"magnetic_order": "antiferromagnetic", "kind_of_order_is_decided_in_this_method": false, "net_moment_μB_per_formula_unit": 0.0, "site_moments_μB": {"Fe2": [0.69, -0.69]}, "with_spin_orbit": {"sizes_of_spin_moments_μB": {"Fe": {"from": 0.0, "to": 0.69}}}, "without_it_on_the_same_k_points": {"sizes_of_spin_moments_μB": {"Fe": {"from": 0.0, "to": 0.69}}}, "list_of_orders": [{"order": "the ground state's order (spins opposed in none of the Fe2–Fe2 pairs at 4.93 Å, all at 5.62 Å, none at 5.72 Å and all at 5.75 Å)", "energy_meV_per_magnetic_atom": -2.5}, {"order": "spins opposed in none of the Fe2–Fe2 pairs at 4.93 Å, none at 5.62 Å, none at 5.72 Å and all at 5.75 Å", "energy_meV_per_magnetic_atom": -1.8}, {"order": "parallel spins", "energy_meV_per_magnetic_atom": 0}, {"order": "spins opposed in all of the Fe1–Fe1 pairs at 2.90 Å, none of the Fe2–Fe2 pairs at 4.93 Å, none at 5.62 Å, all at 5.72 Å and none at 5.75 Å (0.7 μB on Fe)", "energy_meV_per_magnetic_atom": 82}]}, "structure": {"cell": {"a": 4.925, "b": 2.902, "c": 11.373, "beta": 90.12}, "sites": [["Fe", "1a", 0, 0, 0], ["Fe", "2n", 0.4956, 0.5, 0.7527], ["Pt", "1c", 0, 0, 0.5], ["P", "2m", 0.1755, 0, 0.6975], ["P", "2m", 0.1808, 0, 0.1816], ["P", "2n", 0.3252, 0.5, 0.9362], ["P", "2n", 0.3495, 0.5, 0.428]], "relaxed_in": "r²SCAN", "starting_structure": "a guess, made by putting other elements into a structure that a learned potential had relaxed, and scaling its cell"}, "ground_state": {"method": "r²SCAN", "program": "dft", "energy_above_hull_meV_per_atom": 91}, "notes_on_the_results": {"notes": ["By their coarse meshes of k-points, the list's energies can be several meV off.", "The magnetic order is undecided, since the lowest states are too close to rank with confidence. One of them has a net moment of 1.0 μB per formula unit, and the values are for another. Spins are parallel out to 4.93 Å, and opposed in all of the Fe2–Fe2 pairs at 5.62 Å and in none at 5.72 Å. The spins form alternating (001) layers, 5.7 Å apart.", "This is the lowest state found from 23 collinear starts. The list's distances and energies, per magnetic atom, are from rougher runs with fewer k-points, on the structure relaxed from parallel spins. With the full k-points, and relaxed only where that promised a gain, this state lies 0.6 meV per magnetic atom below parallel spins. Relaxing this order promised next to no gain, so its structure is the one to which the parallel start relaxed. The list leaves out further states, from +2.8 up. The atoms that count as magnetic here are 2/3 of the Fe."]}}